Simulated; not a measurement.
{"formula": "Ti3Ga2N", "space_group": "P4_132", "property": "relaxed structure and formation energy", "method": {"name": "r²SCAN", "program": "dft", "known_error": "On alloys and other crystals with few anions or none in our tests, it missed measured formation enthalpies by 0.05 eV per atom and volumes by 1.5% on average. Its competing phases and elements may have used any of our builds. Put on one zero, their energies agreed within 0.13 meV per atom in nine of ten, but about one magnetic run in fifty ended in another state."}, "notes": ["A learned potential took the relaxation's first steps, and DFT finished it. No distortion of lower symmetry was looked for, except any that an order of spins or orbitals brings, so the crystal may be unstable against one.", "The hull is built from a list of measured and predicted phases of these elements, in the same method. Most of those were relaxed by a learned potential and then loosely by DFT, which in a few left the potential's cell as it was.", "In our tests the cohesive energies of 22 transition metals missed by 0.4 eV per atom on average, and a compound carries its elements' errors in proportion.", "The states at the Fermi level are averaged over about 0.1 eV.", "The formation energy is relative to ω-Ti (lower in r²SCAN than its usual form), α-Ga and N₂ molecules.", "Our list of phases has no other structure of this formula, so none was compared."], "values": {"formation_energy_eV_per_atom": -1.015, "energy_above_hull_meV_per_atom": 44, "cohesive_energy_eV_per_atom": 5.1, "band_gap_eV": 0.0, "states_at_fermi_level_per_eV_per_atom": 0.62, "unenhanced_sommerfeld_coefficient_mJ_per_K2_per_mol_of_atoms": 1.46, "density_g_per_cm3": 6.18, "volume_Å3_per_atom": 13.3, "magnetic_order": "none", "dimensions_of_bonding": 3, "is_polar": false, "nearest_neighbours_Å": {"Ti–N": 2.13, "Ga–Ga": 2.53}, "neighbours": {"Ti": "2 N at 2.13 Å (159° apart), 6 Ti (2 at 2.77 and 4 at 2.91 Å) and 6 Ga (2 at 2.82, 2 at 2.85 and 2 at 2.93 Å)", "Ga": "3 Ga at 2.53 Å and 9 Ti (3 at 2.82, 3 at 2.85 and 3 at 2.93 Å)", "N": "6 Ti at 2.13 Å"}, "lowest_mixture_of_other_formulas": [{"formula": "Ti2GaN", "space_group": "P6_3/mmc", "share_of_atoms": 0.667, "formation_energy_eV_per_atom": -1.325, "structure_is_from": "the Materials Project"}, {"formula": "TiGa", "space_group": "P4/mmm", "share_of_atoms": 0.333, "formation_energy_eV_per_atom": -0.527, "structure_is_from": "the Materials Project"}], "energy_above_that_mixture_meV_per_atom": 44}, "structure": {"cell": {"a": 6.835}, "sites": [["Ti", "12d", 0.125, 0.2098, 0.4598], ["Ga", "8c", 0.0709, 0.0709, 0.0709], ["N", "4a", 0.375, 0.375, 0.375]], "relaxed_in": "r²SCAN", "before_relaxation": {"source": "a calculated one from the Alexandria database", "space_group": "P4_132", "cell": {"a": 6.875}, "sites": [["Ti", "12d", 0.125, 0.2095, 0.4595], ["Ga", "8c", 0.0698, 0.0698, 0.0698], ["N", "4a", 0.375, 0.375, 0.375]]}}, "notes_on_the_results": {"notes": ["No lower state came from starting with parallel or opposed spins."]}, "run_times": {"relaxation_and_ground_state": ["The learned potential PET-MAD, first guess at the structure, which DFT may not use (24 atoms): 14 s on 4 vCPUs (AMD EPYC).", "r²SCAN single point, 4 runs (24 atoms): from 13 s (128 k-points, light settings) to 82 s (5×5×5 k-mesh, spin-polarised, light settings) on 4 vCPUs, summing to 3.5 min.", "r²SCAN single point, 7 runs: from 7 s (24 atoms, 5×5×5 k-mesh, light settings) to 62 s (24 atoms, 5×5×5 k-mesh, spin-polarised, light settings) on 16 vCPUs, summing to 3.7 min.", "r²SCAN single point, 2 runs (24 atoms, 5×5×5 k-mesh, spin-polarised, light settings): 3 s each on one H100 GPU.", "r²SCAN relaxation (24 atoms, 128 k-points, 5 steps): 31 s on 4 vCPUs (Intel Xeon 6975P-C).", "r²SCAN single point with band energies (24 atoms, 128 k-points, bands at 48 k-points): 55 s on 4 vCPUs (Intel Xeon Platinum 8488C).", "Together these used 80 vCPU-minutes and 6 s of an H100."]}}